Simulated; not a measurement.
{"formula": "SrYCuTe2S", "space_group": "Cmcm", "property": "Seebeck coefficient against doping and temperature", "of": {"carriers": "electrons"}, "method": {"name": "Boltzmann equation at a constant relaxation time, on r²SCAN's bands with spin–orbit coupling and without rVV10", "program": "The DFT code and BoltzTraP2 26.3.1", "known_error": "In our tests on 18 doped crystals with gaps under 1 eV in r²SCAN, it missed 76 measured coefficients by 24 μV/K in the median, and nine in ten by under 100. Our checks add no k-points between the lines that a note describes, so a value can occasionally be off by several times what they show, above all where many bands cross near an edge, as in a supercell."}, "notes": ["Each mass is that of one parabolic band with as many electrons and the same conductivity or Seebeck coefficient. Those are of the electrons alone, and count the undoped crystal's own among them.", "The values without an axis are for grains of all orientations side by side.", "While one sign of carrier conducts, the coefficient depends on how the relaxation time changes with energy, and not on its length. The second set of values has scattering in proportion to the density of states, which in doped crystals missed measurements by more, nearly always falling short, and sometimes had the wrong sign.", "The highest power factor is sought among the dopings of 10¹⁷ to 10²¹ per cm³ that give the coefficient the carriers' own sign, and leave the Fermi level within 0.5 eV of the gap.", "Doping only moves the Fermi level in the static crystal's bands, which is crude at 10²¹ per cm³. Phonon drag and polarons are left out, and whether the crystal can be so doped or so heated isn't calculated.", "The remaining notes are on the crystal's structure and ground state.", "r²SCAN+rVV10 puts Cu's and Ag's filled d levels too high, so such a compound's gap is typically 0.6 to 1.1 eV too narrow, and can close.", "With spin–orbit coupling a gap in r²SCAN+rVV10 is usually too narrow, so it needn't be nearer the real one than the gap without."], "caution": "Some of these results are doubtful; see the notes after them.", "values": {"net_doping_per_cm3": [1e+18, 1e+19, 1e+20, 1e+21], "seebeck_coefficient_microvolt_per_K": {"300 K": [-404, -213, -69, null], "600 K": [-493, -300, -127, null], "900 K": [-310, -349, -171, null]}, "seebeck_coefficient_with_scattering_by_density_of_states_microvolt_per_K": {"300 K": [-358, -171, -42, null], "600 K": [-443, -250, -83, null], "900 K": [-362, -296, -118, null]}, "seebeck_coefficient_by_axis_microvolt_per_K": {"a": {"300 K": [-405, -214, -71, null], "600 K": [-496, -303, -131, null], "900 K": [-302, -355, -179, null]}, "b": {"300 K": [-404, -213, -67, null], "600 K": [-490, -296, -120, null], "900 K": [-242, -337, -157, null]}, "c": {"300 K": [-402, -212, -68, null], "600 K": [-492, -297, -124, null], "900 K": [-448, -348, -167, null]}}, "conductivity_over_relaxation_time_1e18_per_ohm_m_s": {"300 K": [0.06, 0.6, 5.6, null], "600 K": [0.058, 0.57, 5.5, null], "900 K": [0.092, 0.55, 5.2, null]}, "conductivity_over_relaxation_time_by_axis_1e18_per_ohm_m_s": {"a": {"300 K": [0.094, 0.94, 9.0, null], "600 K": [0.092, 0.91, 8.8, null], "900 K": [0.15, 0.89, 8.7, null]}, "b": {"300 K": [0.049, 0.49, 4.6, null], "600 K": [0.047, 0.46, 4.3, null], "900 K": [0.077, 0.43, 4.0, null]}, "c": {"300 K": [0.036, 0.36, 3.3, null], "600 K": [0.034, 0.34, 3.2, null], "900 K": [0.048, 0.32, 3.0, null]}}, "undoped_seebeck_coefficient_microvolt_per_K": {"300 K": null, "600 K": -54, "900 K": -56}, "undoped_seebeck_coefficient_with_scattering_by_density_of_states_microvolt_per_K": {"300 K": null, "600 K": -233, "900 K": -227}, "undoped_seebeck_coefficient_by_axis_microvolt_per_K": {"a": {"300 K": 47, "600 K": -15, "900 K": -36}, "b": {"300 K": 36, "600 K": 44, "900 K": 45}, "c": {"300 K": -389, "600 K": -410, "900 K": -358}}, "undoped_conductivity_over_relaxation_time_1e18_per_ohm_m_s": {"300 K": 1.5e-06, "600 K": 0.0038, "900 K": 0.071}, "undoped_conductivity_over_relaxation_time_by_axis_1e18_per_ohm_m_s": {"a": {"300 K": 2.4e-06, "600 K": 0.0064, "900 K": 0.12}, "b": {"300 K": 1.2e-06, "600 K": 0.0035, "900 K": 0.064}, "c": {"300 K": 7.1e-07, "600 K": 0.0017, "900 K": 0.029}}, "undoped_carriers_of_each_sign_per_cm3": {"300 K": 12000000000000.0, "600 K": 3.7e+16, "900 K": 7.4e+17}, "fermi_level_above_the_conduction_band_bottom_eV": {"300 K": [-0.06, 0.01, 0.15, null], "600 K": [-0.17, -0.04, 0.13, null], "900 K": [-0.28, -0.12, 0.1, null]}, "conductivity_mass_in_electron_masses": {"300 K": [0.47, 0.47, 0.5, null], "600 K": [0.49, 0.49, 0.52, null], "900 K": [0.51, 0.52, 0.54, null]}, "seebeck_mass_in_electron_masses": {"300 K": [0.5, 0.5, 0.51, null], "600 K": [0.51, 0.51, 0.52, null], "900 K": [0.52, 0.52, 0.54, null]}, "highest_power_factor_over_relaxation_time_1e10_W_per_m_K2_s": {"300 K": 3.2, "600 K": 8.8, "900 K": 16}, "doping_at_that_power_factor_per_cm3": {"300 K": 3e+19, "600 K": 9e+19, "900 K": 2e+20}, "seebeck_coefficient_at_that_power_factor_microvolt_per_K": {"300 K": -135, "600 K": -134, "900 K": -131}, "gap_of_these_bands_eV": 0.7}, "structure": {"cell": {"a": 4.191, "b": 14.253, "c": 10.485}, "sites": [["Sr", "4c", 0, 0.2793, 0.25], ["Y", "4a", 0, 0, 0], ["Cu", "4c", 0, 0.5212, 0.25], ["Te", "8f", 0, 0.3538, 0.5656], ["S", "4c", 0, 0.9357, 0.25]], "relaxed_in": "r²SCAN+rVV10", "starting_structure": "a calculated one from the Open Quantum Materials Database"}, "ground_state": {"method": "r²SCAN+rVV10", "program": "dft", "energy_above_hull_meV_per_atom": 25, "magnetic_order": "none"}, "notes_on_the_results": {"notes": ["The undoped crystal's own electrons and holes change the coefficient by 10 μV/K or more up to 10¹⁸ per cm³ at 900 K, and the second set's often at heavier doping and lower temperature too. Those values hang on the gap, and on giving electrons and holes the same relaxation time. r²SCAN usually makes a gap too narrow. HSE06 gives these bands a gap of 1.04 eV.", "The bands have a gap of 0.70 eV, against a gap of 0.83 eV without spin–orbit coupling.", "Within 0.3 eV of their bottom, the conduction bands have minima at the zone-boundary point k = (0, 1, 0) (one valley). Here k is in the reciprocal axes of the conventional cell. Valleys with a barrier of under 15 meV between them count as one. Where two bands cross, the interpolation can make the crossing look like a valley.", "The sums count the calculated bands' states within 1.2 eV of the band edges, with BoltzTraP2's limit on the Fermi function's argument (fd._FD_XMAX) set to 60. For the second set, our script finds the mean squared velocity at each energy in bins of 0.005 meV, on up to eight randomly shifted k-meshes.", "BoltzTraP2 interpolated the bands from 354 k-points that symmetry leaves distinct, and misses further points near the edges by about 1 meV. The crystal's lattice planes lie up to 10.5 Å apart, so each k-point near a band edge was put on a line of 12 across the zone, at right angles to those planes. As a check, the sums were repeated with lines of half as many, and with a Fourier series that is smoother from one line to the next, each time with other random shifts. That changes the given tables of Seebeck coefficients and conductivities by 5% or less, with a coefficient's size taken as at least 86 μV/K and at most 500. Any that it changes by over 5%, or doesn't give, is null, as is an axis's coefficient wherever its conductivity is. So is any mass or power factor that rests on one, or itself changes by over 10%, or whose best doping isn't settled.", "The undoped values hang on the gap, and the coefficient above all on the assumption that electrons and holes have the same relaxation time. At 300 and 600 K they hold only for a perfect crystal, since a real one's defects can outnumber so few carriers.", "A Seebeck coefficient is also null where the Fermi level would lie over 0.5 eV beyond the gap, which wasn't calculated."]}, "run_times": {"this_property": ["r²SCAN single point, 2 runs (12 atoms): 12 s (48 k-points) and 19 s (144 k-points) on 4 vCPUs (AMD EPYC).", "r²SCAN single point with band energies (12 atoms, 96 k-points, bands at 99 k-points): 17 s on 16 vCPUs (AMD EPYC).", "r²SCAN single point with band energies (12 atoms, 96 k-points, bands at 8 k-points): 15 s on 4 vCPUs (AMD EPYC).", "r²SCAN+SOC single point with band energies, 3 runs (12 atoms, 81 k-points): from 26 s (bands at 34 k-points) to 89 s (bands at 89 k-points) on 16 vCPUs, summing to 2.5 min.", "r²SCAN+SOC single point with band energies (12 atoms, 81 k-points, bands at 189 k-points): 3.7 min on 16 vCPUs (Intel Xeon).", "BoltzTraP2, band interpolation and Boltzmann transport, 3 runs (12 atoms, 9 bands): from 8 s (354 irreducible k-points) to 12 s (256 irreducible k-points) on 4 vCPUs (AMD EPYC), summing to 32 s.", "BoltzTraP2, band interpolation and search for valleys (12 atoms, 9 bands, 171 irreducible k-points): 2 s on 4 vCPUs (Intel Xeon).", "Together these used 1.8 vCPU-hours."]}}